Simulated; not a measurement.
{"formula": "Ca2Zn3", "space_group": "Cmcm", "property": "electric field gradients and quadrupole couplings", "method": {"name": "r²SCAN", "program": "dft", "known_error": "In our tests on 74 crystals, 83 quadrupole couplings of various elements lay typically 10% from the measured ones, and within 25% four times in five, though small ones can be far off."}, "notes": ["The gradients are for atoms at rest. Vzz is the tensor's principal value of largest size. A coupling is the size of eQVzz/h, for the isotope's tabulated quadrupole moment Q (Stone, IAEA, INDC(NDS)-0833, 2021). A site's number counts its element's sites in the structure's order."], "caution": "Some of these results are doubtful; see the notes after them.", "structure": {"cell": {"a": 3.94, "b": 27.002, "c": 4.405}, "sites": [["Ca", "4c", 0, 0.0698, 0.25], ["Ca", "4c", 0, 0.795, 0.25], ["Zn", "4c", 0, 0.3831, 0.25], ["Zn", "4c", 0, 0.4765, 0.25], ["Zn", "4c", 0, 0.6667, 0.25]], "relaxed_in": "r²SCAN", "starting_structure": "a calculated one from the Alexandria database"}, "values": {"sites": {"Ca1": {"Vzz_1e21_V_per_m2": -0.7, "asymmetry": 0.35, "isotope": "43Ca", "quadrupole_coupling_size_MHz": 0.687, "highest_NQR_line_MHz": 0.145}, "Ca2": {"Vzz_1e21_V_per_m2": -0.51, "asymmetry": 0.26, "isotope": "43Ca", "quadrupole_coupling_size_MHz": 0.503, "highest_NQR_line_MHz": 0.107}, "Zn1": {"Vzz_1e21_V_per_m2": 6.99, "asymmetry": 0.22, "Vzz_axis": "along a", "isotope": "67Zn", "quadrupole_coupling_size_MHz": 20.6, "highest_NQR_line_MHz": 6.13}, "Zn2": {"Vzz_1e21_V_per_m2": 6.96, "asymmetry": 0.1, "Vzz_axis": "along a", "isotope": "67Zn", "quadrupole_coupling_size_MHz": 20.5, "highest_NQR_line_MHz": 6.14}, "Zn3": {"Vzz_1e21_V_per_m2": 5.8, "asymmetry": 0.38, "Vzz_axis": "along a", "isotope": "67Zn", "quadrupole_coupling_size_MHz": 17.1, "highest_NQR_line_MHz": 4.99}}}, "ground_state": {"method": "r²SCAN", "program": "dft", "energy_above_hull_meV_per_atom": 21, "magnetic_order": "none"}, "notes_on_the_results": {"notes": ["At Ca1 and Ca2, a coarser mesh of k-points may change the gradient by up to a quarter, or by 0.04 × 10²¹ V/m² where it is small.", "The remaining notes are on the crystal's structure and ground state.", "Another structure of this formula, one from Alexandria in space group Immm, lies 16 meV per atom below the crystal."]}, "run_times": {"this_property": ["r²SCAN single point with electric field gradients, 2 runs (10 atoms): 17 s (880 k-points) and 30 s (2,375 k-points) on 16 vCPUs (AMD EPYC)."]}}